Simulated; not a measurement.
{"formula": "Y3Al5O12", "space_group": "Ia-3d", "property": "dielectric response", "method": {"name": "r²SCAN perturbation theory, at 0 K", "program": "dft", "known_error": "In our tests against measurements, in r²SCAN, electronic permittivities of main-group and closed-shell compounds were typically 4% too high (65 crystals), and static ones under 20 were 4% off (85, mostly measured at room temperature)."}, "notes": ["The indices and the reflectance, at normal incidence, hold well below the gap and above the vibrations, and the polarisability is by Clausius and Mossotti's relation.", "Tensors have x along a and y in the plane of a and b, and a Born tensor is that of the atom at its site's listed position, with a row for each direction of the field. An element's sites are numbered in the structure's order.", "The listed frequencies are harmonic, at Γ and transverse, with each degenerate set given once. Stability away from Γ wasn't calculated.", "The remaining notes are on the crystal's structure and ground state.", "The gap in r²SCAN is typically 20 to 30% too narrow, by our tests."], "values": {"static_permittivity": 11.1, "electronic_permittivity": 3.4, "ionic_permittivity": 7.71, "refractive_index": 1.84, "principal_refractive_indices": [1.844, 1.844, 1.844], "birefringence": 0.0, "reflectance_below_the_gap": 0.088, "electronic_polarisability_Å3_per_formula_unit": 23.0, "static_permittivity_tensor": [[11.1, 0, 0], [0, 11.1, 0], [0, 0, 11.1]], "electronic_permittivity_tensor": [[3.4, 0, 0], [0, 3.4, 0], [0, 0, 3.4]], "born_charges_e": [{"site": "Y", "mean": 3.66, "tensor": [[3.8, 0, 0], [0, 3.59, -0.18], [0, -0.18, 3.59]]}, {"site": "Al1", "mean": 3.03, "tensor": [[3.03, 0.12, 0.23], [0.23, 3.03, 0.12], [0.12, 0.23, 3.03]]}, {"site": "Al2", "mean": 2.69, "tensor": [[3.03, 0, 0], [0, 2.51, 0.09], [0, -0.09, 2.51]]}, {"site": "O", "mean": -2.09, "tensor": [[-2.09, 0, -0.01], [0.03, -2.01, 0.19], [0, 0.1, -2.18]]}], "infrared_active_frequencies_cm-1": [120, 160, 177, 217, 289, 327, 371, 387, 393, 434, 453, 470, 512, 564, 698, 727, 790], "permittivity_that_each_adds": [0.09, 1.68, 0.05, 0.5, 0.57, 0.77, 0.55, 0.28, 0.28, 0.9, 1.15, 0.01, 0.07, 0.06, 0.43, 0.22, 0.1], "other_optical_frequencies_cm-1": [132, 141, 141, 147, 161, 167, 175, 186, 215, 217, 219, 223, 240, 258, 260, 260, 260, 280, 283, 293, 301, 308, 311, 317, 331, 331, 336, 336, 353, 365, 366, 367, 369, 377, 386, 390, 399, 401, 405, 412, 427, 433, 434, 437, 444, 444, 449, 469, 471, 471, 511, 516, 520, 524, 534, 536, 542, 558, 569, 578, 597, 612, 645, 685, 697, 702, 713, 724, 728, 754, 754, 759, 759, 760, 783, 784, 794, 847, 860, 867], "highest_polar_longitudinal_frequency_cm-1": 856}, "measured": ["The measured refractive index is 1.804, for light of 2,000 nm, by minimum deviation in a prism, on a single crystal (Bond, Journal of Applied Physics, 1965).", "An index that is measured with visible or near-infrared light lies above its long-wavelength limit, and the more so the nearer the light is to the gap.", "Measured: electronic permittivity 3.5 (garnet).", "Measured: highest zone-centre phonon 857 cm⁻¹ (garnet, powder, 300 K, Raman spectroscopy).", "Measured: refractive index 1.833 (garnet, single crystal, at 589 nm).", "Measured: refractive index 1.83 (garnet, at 1060 nm).", "Measured: refractive index 1.823 (single crystal, at 589 nm, 293 K).", "Measured: static permittivity 10.8 (garnet, ceramic).", "Measured: static permittivity 10.6 (garnet)."], "structure": {"cell": {"a": 12.01}, "sites": [["Y", "24c", 0.125, 0, 0.25], ["Al", "16a", 0, 0, 0], ["Al", "24d", 0.375, 0, 0.25], ["O", "96h", 0.0307, 0.0504, 0.6489]], "relaxed_in": "r²SCAN", "starting_structure": "a measured one from the Crystallography Open Database"}, "ground_state": {"method": "r²SCAN", "program": "dft", "energy_above_hull_meV_per_atom": 0, "magnetic_order": "none"}, "notes_on_the_results": {"notes": ["Of the 7.71 that the ions add to the mean permittivity, 1.68 comes from the vibration at 160 cm⁻¹ (kinetic energy 63% Y, 20% O and 17% Al), 1.15 from that at 453 cm⁻¹ (73% Al and 24% O) and 0.90 from that at 434 cm⁻¹ (64% O and 36% Al). The polar vibrations' mean frequency, weighted by what each adds and taken over inverse squares, is 261 cm⁻¹. That leaves out those under 160 cm⁻¹, which together add only 0.09.", "The lowest optical vibration's kinetic energy is 83% Y and 11% O, and the highest one's 59% O and 41% Al.", "The structure's symmetry forbids piezoelectricity."]}, "run_times": {"this_property": ["r²SCAN DFPT Γ-point phonons, permittivity and Born charges with their ground state (80 atoms, 3×3×3 k-mesh): 4.1 min on one H100 GPU."]}}